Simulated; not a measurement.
{"formula": "NaAlSeS", "space_group": "I2_12_12_1", "property": "electric field gradients and quadrupole couplings", "method": {"name": "r²SCAN", "program": "dft", "known_error": "In our tests on 74 crystals, 83 quadrupole couplings of various elements lay typically 10% from the measured ones, and within 25% four times in five, though small ones can be far off."}, "notes": ["The gradients are for atoms at rest. Vzz is the tensor's principal value of largest size. A coupling is the size of eQVzz/h, for the isotope's tabulated quadrupole moment Q (Stone, IAEA, INDC(NDS)-0833, 2021).", "The remaining notes are on the crystal's structure and ground state.", "The gap in r²SCAN is typically 20 to 30% too narrow, by our tests."], "caution": "Some of these results are doubtful; see the notes after them.", "structure": {"cell": {"a": 6.351, "b": 6.513, "c": 9.37}, "sites": [["Na", "4c", 0, 0.25, 0.1026], ["Al", "4c", 0, 0.25, 0.6189], ["Se", "4a", 0.695, 0, 0.25], ["S", "4b", 0.25, 0.928, 0]], "relaxed_in": "r²SCAN", "starting_structure": "a calculated one from the Open Quantum Materials Database"}, "values": {"sites": {"Na": {"Vzz_1e21_V_per_m2": 1.0, "asymmetry": 0.42, "isotope": "23Na", "quadrupole_coupling_size_MHz": 2.5, "highest_NQR_line_MHz": 1.29}, "Al": {"Vzz_1e21_V_per_m2": 1.06, "asymmetry": 0.88, "Vzz_axis": "along c", "isotope": "27Al", "quadrupole_coupling_size_MHz": 3.74, "highest_NQR_line_MHz": 1.01}, "Se": {"Vzz_1e21_V_per_m2": 13.4, "asymmetry": 0.67}, "S": {"Vzz_1e21_V_per_m2": 6.84, "asymmetry": 0.89, "isotope": "33S", "quadrupole_coupling_size_MHz": 11.5, "highest_NQR_line_MHz": 6.44}}}, "ground_state": {"method": "r²SCAN", "program": "dft", "energy_above_hull_meV_per_atom": 7, "magnetic_order": "none"}, "notes_on_the_results": {"notes": ["By Löwdin's projections, Al's p orbital along the axis of Vzz holds 0.53 electrons, and the two across it 0.56 each on average. These counts move charge from anions to cations, so they compare only between sites with like neighbours, and to about 0.03 electron. In our tests an imbalance of under 0.2 electron followed the gradient poorly.", "Where the asymmetry is near 1, Vzz's sign and axis say little.", "The remaining notes are on the crystal's structure and ground state.", "The crystal lies 7 meV per atom above another structure of this formula, one from our own calculations in space group Pnma."]}, "run_times": {"this_property": ["r²SCAN single point with electric field gradients (8 atoms, 200 k-points): 15 s on 4 vCPUs (Intel Xeon).", "r²SCAN single point (8 atoms, 200 k-points): 13 s on 4 vCPUs (Intel Xeon).", "Together these used 1.9 vCPU-minutes."]}}